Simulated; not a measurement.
{"molecule": "SOF3", "what": "The cross section and rate for the ionisation of trifluorooxosulfur by electrons, with its polarisability, in the gas", "formula": "F3OS", "about": "Each species is calculated as one molecule in vacuum, in its lowest form found. Molecules are chosen to fill series, and some have never been made.", "series": ["The ions of MOF3, in the gas", "The ions of SOFₙ, in the gas"], "method": {"structure": "The lowest form found of the neutral, a doublet, from starts that the learned potential OrbMol-v2 proposed. It was relaxed in ωB97X-D3(BJ), in PySCF.", "cross_section": "The binary-encounter-Bethe (BEB) model of Kim and Rudd (Phys. Rev. A 50, 3954), a formula with no fitted constant, on the binding and kinetic energies of Hartree–Fock orbitals from PySCF 2.15.1. Those are in def2-TZVP. The level with the largest share (94%) of the orbital that ωB97X-D3(BJ)'s ion lacks is moved to ωB97M-V's vertical ionisation energy, as is any that lies above that, and the others keep Hartree–Fock's energies, which are often too deep. The rates depend strongly on those levels, so they're rougher than the peak. It's the total over all the ions that a collision gives, but leaves out excitation followed by autoionisation. Orbitals of like energies are listed together. Atoms beyond Ne have that basis uncontracted, and SBKJC core potentials, after Huo and Kim (Chem. Phys. Lett. 319, 576). Ionisation from those cores is left out.", "on_G₀W₀'s_levels": "The same sum, on ωB97X-D3(BJ)'s orbitals in that basis, with their binding energies from PySCF's G₀W₀ (density-fitted, by analytic continuation), and with no level moved. Each estimates a band of the photoelectron spectrum, without spin–orbit coupling, though beyond about 20 eV a real band often breaks up into satellites. Levels that DFT puts deeper than 40 eV only keep DFT's energies, and are marked so. A level's make-up is Löwdin's, in the free atoms' orbitals. Each spin has levels of its own, which only roughly stand for the ion's multiplets.", "dipole_and_polarisability": "ωB97M-V without its VV10 term, in PySCF, with all electrons in x2c-TZVPPall and diffuse functions. The polarisability is the electronic part alone, from the dipole in small static fields."}, "checks_against_measurements": ["On 13 measured peak cross sections of main-group molecules (etchants, CO2 and halides of Si, Ga, Ge and Sn), BEB on Hartree–Fock's levels is off by a mean of 1.54 Å² (20.6%), and it misses the limits that were set beforehand (20% in values, 50% in their differences, and 85% of those with the right sign). Its mean signed error is -9.8%, and its largest is 3.71 Å². Its differences between related molecules are 38% off, and 10 of the 11 that are clearly not zero have the right sign. On those 13, BEB on G₀W₀'s levels is off by 22.7%, and misses the limits too. On 7 more (alcohols, oxides of nitrogen and C2H2), which are too few to judge, the two are off by 12.5% and 20.6%, or 16.1% and 19.5% with a rough value for SiMe4.", "The rates, and the cross sections away from the peak, aren't checked.", "On 240 measured photoelectron bands up to 20 eV, of 50 small closed-shell molecules with no metal (matched in order), G₀W₀ is off by a mean of 0.24 eV (1.6%) and at most 1.0 eV, which passes the limit of 3% that was set beforehand. On 58 measured first bands of closed shells, many with heavy atoms, G₀W₀ is off by a mean of 0.15 eV (1.3%) and at most 0.5 eV, which passes the limit of 3% that was set beforehand. Radicals' aren't checked.", "On 16 measured polarisabilities (of hydrides, halides, three metallocenes and OsO4), ωB97M-V is off by a mean of 0.31 Å³ (3.6%), which passes the limit of 6% that was set beforehand, as do its trends. It had no case like this one, so this counts as unchecked."], "vertical_ionisation_energy_eV": {"ωB97M-V": 11.61, "PBE0-D3(BJ)": 11.72, "r²SCAN-D4": 11.52, "B2GP-PLYP-D3(BJ)": 11.61, "CCSD(T)": 11.5}, "Hartree–Fock_orbitals_[binding_eV,kinetic_eV,electrons]": [[13.6, 68.1, 1, "moved to the ionisation energy"], [15.6, 67.2, 3], [16.7, 66.8, 1], [18.3, 72.6, 1], [18.7, 88.0, 4], [18.9, 79.7, 1], [19.4, 83.6, 2], [20.2, 82.0, 2], [20.7, 75.6, 1], [21.5, 78.0, 2], [21.8, 74.2, 1], [22.0, 66.0, 1], [23.0, 68.0, 1], [23.5, 66.4, 1], [24.0, 71.4, 1], [26.9, 65.6, 1], [28.4, 60.5, 1], [40.1, 70.5, 2], [44.2, 100.4, 2], [45.5, 104.8, 2], [47.6, 88.8, 2], [561.3, 794.5, 2], [717.7, 1013.4, 6]], "BEB_cross_section_Å²": {"12 eV": 0.0105, "15 eV": 0.098, "20 eV": 0.541, "30 eV": 2.32, "50 eV": 4.6, "70 eV": 5.65, "100 eV": 6.2, "200 eV": 5.8, "500 eV": 3.88, "1000 eV": 2.48}, "its_peak": {"eV": 118, "Å²": 6.26}, "BEB_rate_coefficient_for_Maxwellian_electrons_m³_per_s": {"kT = 2 eV": {"value": 1.8e-17, "with_the_methods'_highest_and_lowest_ionisation_energies": [1.7e-17, 1.9e-17]}, "kT = 3 eV": {"value": 2.4e-16, "with_the_methods'_highest_and_lowest_ionisation_energies": [2.3e-16, 2.4e-16]}, "kT = 5 eV": {"value": 2.6e-15, "with_the_methods'_highest_and_lowest_ionisation_energies": [2.6e-15, 2.6e-15]}, "kT = 10 eV": {"value": 2.2e-14, "with_the_methods'_highest_and_lowest_ionisation_energies": [2.2e-14, 2.3e-14]}}, "on_G₀W₀'s_levels": {"G₀W₀_levels_[binding_eV,kinetic_eV,electrons,make-up]": [[11.8, 74.2, 1, "39% F 2p, 20% S 3s"], [14.0, 74.7, 2, "70% O 2p, 26% F 2p"], [14.4, 69.5, 1, "67% O 2p, 26% F 2p"], [14.9, 72.4, 1, "61% O 2p, 31% F 2p"], [16.1, 94.1, 2, "100% F 2p"], [16.5, 82.6, 3, "84% F 2p"], [16.8, 81.6, 2, "76% F 2p"], [17.2, 81.6, 2, "88% F 2p"], [17.4, 80.6, 1, "66% F 2p, 26% O 2p"], [18.3, 79.1, 2, "94% F 2p"], [19.2, 71.2, 2, "56% F 2p, 20% O 2p"], [20.2, 65.1, 1, "60% F 2p, 21% S 3p"], [20.9, 67.3, 3, "64% F 2p, 21% S 3p"], [24.2, 68.0, 1, "44% F 2p, 20% S 3s"], [24.8, 65.0, 1, "39% F 2p, 23% S 3s"], [34.4, 73.9, 2, "55% O 2s"], [38.2, 102.1, 3, "87% F 2s"], [38.6, 102.3, 1, "84% F 2s"], [40.1, 83.1, 1, "69% F 2s", "DFT's"], [41.0, 84.0, 1, "70% F 2s"], [524.7, 793.8, 2, "100% O 1s", "DFT's"], [675.6, 1012.9, 6, "100% F 1s", "DFT's"]], "BEB_cross_section_Å²": {"12 eV": 0.00607, "15 eV": 0.131, "20 eV": 0.991, "30 eV": 3.25, "50 eV": 5.84, "70 eV": 6.95, "100 eV": 7.47, "200 eV": 6.83, "500 eV": 4.5, "1000 eV": 2.86}, "its_peak": {"eV": 112, "Å²": 7.49}, "BEB_rate_coefficient_for_Maxwellian_electrons_m³_per_s": {"kT = 2 eV": 2.6e-17, "kT = 3 eV": 3.7e-16, "kT = 5 eV": 3.9e-15, "kT = 10 eV": 3.1e-14}, "agreement": "Its first level, at 11.75 eV, is 1% above ωB97M-V's vertical ionisation energy. Its peak is 20% above that on Hartree–Fock's levels, and its rate at kT = 3 eV is 55% above theirs."}, "in_ωB97M-V": {"dipole_moment_D": 1.05, "mean_polarisability_Å³": 4.62}, "atoms_in_ωB97X-D3(BJ)_Å": "S 0.000 0.000 0.000; O 0.662 -1.173 -0.431; F 1.184 0.949 0.652; F -0.624 -0.224 1.407; F -1.495 -0.068 -0.698", "run_times": ["ωB97X-D3(BJ) relaxations of a neutral species, with its vibrations, and its single points in four functionals and with spin–orbit coupling, and its ions at that structure, its Hartree–Fock orbitals and its dipole in small fields, in PySCF (5 atoms): 281 s on 4 vCPUs (AMD EPYC).", "ωB97X-D3(BJ) single points of a neutral and its cation, with the neutral's Hartree–Fock orbitals and G0W0 levels, in PySCF (5 atoms): 47 s on 4 vCPUs (AMD EPYC)."]}